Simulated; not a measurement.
{"formula": "La2CuSbS5", "space_group": "Ima2", "property": "surface energy and band edges", "of": {"face": "(1 0 1)", "terminations": ["S, with S at 0.12 Å and La at 0.75 Å beneath it as cut", "S, with S at 1.06 Å and Sb at 1.30 Å beneath it as cut"]}, "method": {"name": "r²SCAN on a slab", "program": "dft"}, "notes": ["The cut parts a slightly buckled plane of atoms, and a face that ends in the whole plane can have very different values.", "The cut breaks 13.7 La–S (2.95 to 3.33 Å), 3.4 Cu–S (2.22 to 2.39 Å), 1.7 La–Sb (3.51 Å) and 1.7 Sb–S (2.93 Å) bonds per nm², for the two new faces together.", "The slab's two sides differ, so its energy and stress are their means, and any pair of numbers is in the order of the terminations.", "The slab is bare and stoichiometric. A learned potential (PET-OMat) chose its cut.", "The values leave out spin–orbit coupling.", "The remaining notes are on the crystal's structure and ground state.", "r²SCAN puts Cu's and Ag's filled d levels too high, so such a compound's gap is typically 0.6 to 1.1 eV too narrow, and can close."], "caution": "Some of these results are doubtful; see the notes after them.", "values": {"mean_surface_energy_J_per_m2": null, "ionisation_energy_eV": null, "electron_affinity_eV": null}, "structure": {"cell": {"a": 13.302, "b": 7.603, "c": 7.71}, "sites": [["La", "4a", 0, 0, 0], ["La", "4b", 0.25, 0.1372, 0.387], ["Cu", "4a", 0, 0, 0.5357], ["Sb", "4b", 0.25, 0.6766, 0.2217], ["S", "4b", 0.25, 0.5111, 0.4994], ["S", "8c", 0.1019, 0.6574, 0.8327], ["S", "8c", 0.1044, 0.1815, 0.6717]], "relaxed_in": "r²SCAN", "starting_structure": "a calculated one from the Materials Project", "slab": {"atoms": 54, "thickness_A": 20.0, "surface_cell": {"a": 7.6, "b": 8.58, "gamma": 63.7}}}, "ground_state": {"method": "r²SCAN", "program": "dft", "energy_above_hull_meV_per_atom": 2, "magnetic_order": "none"}, "notes_on_the_results": {"notes": ["As cut, the slab has an electric field inside, from a polar cut or from charge that passes between its sides, and it wasn't relaxed. Another termination of this face needn't have one. Such a field tilts a slab's levels, and makes its energy depend on its thickness. So its figures are unreliable, and none is given as a value."], "on_the_method": {"known_error": "None applies, since it gives no value."}}, "run_times": {"this_property": ["The learned potential PET-OMat, first guess at the structure, which DFT may not use (18 atoms): 8 s on 4 vCPUs (AMD EPYC).", "The learned potential PET-OMat, screening and relaxations of candidate slabs, 5 runs (at most 128 atoms): from 77 s (1 face) to 10 min (12 faces) on 16 vCPUs (AMD EPYC), summing to 20 min.", "r²SCAN single point, 24 runs: from 11 s (36 atoms, 9 k-points, cell with vacuum) to 11 min (108 atoms, 28 k-points, cell with vacuum) on 16 vCPUs (AMD EPYC), summing to 68 min.", "r²SCAN single point, 7 runs: from 22 s (18 atoms, 36 k-points) to 44 s (18 atoms, 42 k-points) on 4 vCPUs (AMD EPYC), summing to 3.6 min.", "r²SCAN relaxation in a fixed cell, 7 runs (cell with vacuum): from 45 s (36 atoms, 9 k-points, 6 steps) to 5.4 min (90 atoms, 6 k-points, 9 steps) on 16 vCPUs (AMD EPYC), summing to 14 min.", "r²SCAN single point with band energies, 3 runs (cell with vacuum): from 77 s (54 atoms, 9 k-points, bands at 16 k-points) to 4.2 min (90 atoms, 6 k-points, bands at 14 k-points) on 16 vCPUs (AMD EPYC), summing to 6.8 min.", "r²SCAN single point with band energies, 2 runs (18 atoms, bands at 1 k-point): 11 s (16 k-points) and 17 s (3×3×3 k-mesh) on 4 vCPUs (AMD EPYC).", "HSE06 single point with band energies (18 atoms, 3×3×3 k-mesh, bands at 4 k-points): 48 s on 16 vCPUs (AMD EPYC).", "HSE06 single point, 2 runs (36 atoms, 4 k-points, cell with vacuum): 16 to 20 min each on 16 vCPUs (AMD EPYC).", "Together these used 39 vCPU-hours.", "These runs were for 9 cuts of its faces together."]}}